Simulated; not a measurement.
{"subject": "Diffusion of one In adatom on Zn(0001)", "series": ["Adatoms on Zn(0001), in which the adatom changes", "In adatoms on metals' close-packed faces, in which the substrate's metal changes"], "substrate": "The cell has Zn₆₄ and one adatom, in 10.38 × 10.38 Å at 60°, and is 22.8 Å high. It was cut from the hcp crystal (a = 2.594 Å in r²SCAN+rVV10, and r²SCAN+rVV10's c/a of 1.881), with close-packed rows along x, and its lowest 32 atoms are held. The clean slab was relaxed in each semilocal method, also from one random shake, which found nothing lower by over 0.02 eV. No other reconstruction was tried, whatever the real face does.", "method": {"r²SCAN+rVV10": "Plane-wave PAW in the DFT code, with a cutoff of 450 eV (the middle of a smooth one), 3 × 3 k-points centred on Γ, Gaussian smearing of 0.15 eV extrapolated to zero, and a dipole correction. Sites and saddles were run without spin, unless a test of each found a lower magnetic state. Each site and saddle is converged to 0.03 eV/Å on DFT's own forces, and each saddle's DFT curvature along its path is negative or nearly zero, unless a doubt says otherwise. Forces had an SCF tolerance of 1e-6 eV an atom, which is looser than the default. Each energy had the default, and the program's search for lower electronic states.", "PBEsol": "Converged in the same way at its own lattice constant (+0.1%), with a cutoff of 420 eV. Its points began at r²SCAN+rVV10's, and it had no search of its own for other sites or paths.", "RPBE": "Converged in the same way at its own lattice constant (+3.2%), with a cutoff of 420 eV. Its points began at r²SCAN+rVV10's, and it had no search of its own for other sites or paths.", "search": "The learned potential PET-MAD-S v1.6.0, corrected to this case's 14 r²SCAN+rVV10 points, proposed the structures. From 6 unlike places it found 2 sites and traced 2 paths between sites, and 4 exchanges with one surface atom, of which DFT followed the lowest if it came within about 0.6 eV of the hops. Every energy here is DFT's, but which sites a saddle joins, and the stability of each point in other directions, rest on that corrected potential. An exchange that DFT didn't follow can still end far below the adatom's lowest site.", "left_out": "The energies have no zero-point or thermal part, and no spin–orbit coupling. The cell is neutral, and the surface has no defects but those named."}, "known_errors": ["Against 87 measured barriers on flat faces, mostly of metals, r²SCAN+rVV10's median error is 26% (0.08 eV), more often too high than too low, which misses our mark of 20%. Between cases that share an adatom or a substrate and differ by over 0.1 eV, it has the right order in 169 of 186 pairs, with a mean error of 47% of the mean difference. The measurements have errors too, and those of different laboratories sometimes differ severalfold. On the 67 that all three have, the median errors are 25% in r²SCAN+rVV10, 26% in PBEsol and 19% in RPBE.", "Against 26 measured adsorption energies of metal atoms, nearly all on metals, r²SCAN+rVV10's median error is 26% (0.53 eV; always guessing the measured median gives 15%), and it binds too strongly in 21. That misses our mark of 10%.", "A harder search from other starts, begun on another potential, was made for 24 random cases of this sort. It changed none of 31 barriers by over 0.03 eV, and 2 more had a value in only one of the searches. Rearranged structures are only met by chance, and it met one over 0.1 eV below the usual search's lowest in 1 of those cases. In one its lowest site was 1.6 eV (20%) higher.", "In 15 random cases on flat metals, two more layers with a finer k-mesh and more vacuum changed barriers by a mean of 0.01 eV (2% of their mean size) and at most 0.03 eV, and adsorption energies by a mean of 0.04 eV (1% or less of their mean size) and at most 0.14 eV. In 1 case the larger cell gave no barrier. In one more the two cells' lowest sites were unlike structures, 2.8 eV apart.", "In 11 random cases on flat metals, a wider cell changed barriers by a mean of 0.01 eV (3% of their mean size) and at most 0.07 eV, and adsorption energies by a mean of 0.04 eV (1% of their mean size) and at most 0.11 eV. In one more the two cells' lowest sites were unlike structures, 1.1 eV apart."], "meanings": "An adsorption energy is from the clean slab and the free atom, and is negative where the atom binds. A barrier for hopping is the highest saddle on the lowest route that was found from the adatom's lowest site to a copy of it, less that site's energy. A structure counts as rearranged, and not as a site, if an atom of the slab has left its place, or if the adatom lies over 2 Å below where it would touch the slab from above (by covalent radii).", "energies_eV": {"barrier for hopping, in the easiest direction": {"r²SCAN+rVV10": 0.013, "PBEsol": 0.012, "RPBE": 0.013}, "adsorption energy": {"r²SCAN+rVV10": -1.925, "PBEsol": -1.961, "RPBE": -1.343}}, "agreement_between_methods": ["The barrier for hopping spans 0.001 eV among these 3 methods, or 8% of their mean size.", "The adsorption energy spans 0.618 eV among these 3 methods, or 35% of their mean size.", "They agree on the sign of each energy that more than one of them gives."], "rates_per_second": {"about": "At 25, 100, 250 and 400 °C, for crossing one copy of that saddle from the site that its barrier counts from, by transition-state theory with no tunnelling or recrossing. Every method takes r²SCAN+rVV10's prefactors, which treat the adatom alone, on a held slab, as a quantum harmonic oscillator. The prefactors haven't been checked against measurements, and an error of 0.1 eV in a barrier changes a rate 49-fold at 25 °C and 5.6-fold at 400 °C.", "hopping, in the easiest direction": {"prefactor": "7.6e11, 7.6e11, 7.6e11, 7.6e11 (from vibrations of 0.8, 0.8 and 2.8 THz at the site, and 0.9 and 2.8 THz across the saddle)", "note": "The barrier is under 3 kT from 25 °C in r²SCAN+rVV10, PBEsol and RPBE. The motion is then no longer by separate hops, and the rate is only a scale.", "r²SCAN+rVV10": "4.6e11, 5.1e11, 5.7e11, 6.1e11", "PBEsol": "4.8e11, 5.3e11, 5.8e11, 6.2e11", "RPBE": "4.6e11, 5.1e11, 5.7e11, 6.1e11", "fastest_over_slowest": "1, 1, 1, 1"}}, "routes_in_r²SCAN+rVV10": {"barrier for hopping, in the easiest direction": "Routes of this height span the whole plane. On the corrected potential one of them has 3 moves, of 1.3, 0.4 and 1.3 Å, and advances by (2.6, 0.0) Å."}, "sites_and_saddles_in_r²SCAN+rVV10": {"lowest site": {"place": "an fcc hollow (above no atom of the second layer)", "nearest_neighbours_A": "3 Zn at 2.88", "height_over_the_clean_slab's_outermost_atom_A": 2.34, "most_displaced_atom_of_the_slab": "Zn, by 0.11 Å", "adatom's_Bader_charge_e": 0.29, "adatom's_Hirshfeld_moment_muB": 0.0, "change_in_the_work_function_eV": -0.14, "atoms_around_the_adatom_A": "In 0.00 0.00 0.00; Zn 1.32 0.77 -2.44; Zn -0.01 -1.54 -2.43; Zn -1.34 0.77 -2.43; Zn 2.59 -1.50 -2.29; Zn -0.01 3.00 -2.29; Zn -2.61 -1.50 -2.29"}, "saddle of the hop": {"energy_over_the_lowest_site_eV": 0.013, "place": "0.3 Å from an hcp hollow (above an atom of the second layer)", "nearest_neighbours_A": "2 Zn at 2.85, 1 Zn at 2.96", "height_over_the_clean_slab's_outermost_atom_A": 2.35, "most_displaced_atom_of_the_slab": "Zn, by 0.13 Å", "adatom's_Bader_charge_e": 0.29, "adatom's_Hirshfeld_moment_muB": 0.0, "change_in_the_work_function_eV": -0.13, "adatom's_rough_share_of_the_motion_along_the_path": 0.9, "atoms_around_the_adatom_A": "In 0.00 0.00 0.00; Zn -0.23 1.40 -2.47; Zn 1.11 -0.92 -2.46; Zn -1.53 -0.90 -2.37; Zn 2.37 1.35 -2.29; Zn -2.82 1.36 -2.31; Zn -0.22 -3.15 -2.31"}}, "clean_surface": {"work_function_eV": {"r²SCAN+rVV10": 3.97, "PBEsol": 3.94, "RPBE": 3.68}, "top_layer's_d_band_centre_from_the_Fermi_level_eV": {"r²SCAN+rVV10": {"Zn": -7.55}}}, "free_atom": {"moment_muB": {"r²SCAN+rVV10": 1.0, "PBEsol": 1.0, "RPBE": 1.0}}, "run_times": ["r²SCAN+rVV10 relaxation of a bulk metal in the DFT code (2 atoms): 10 s on 8 vCPUs (AMD EPYC).", "r²SCAN+rVV10 relaxation of a clean slab (64 atoms): 138 s on 16 vCPUs (AMD EPYC).", "search for sites and paths on the learned potential PET-MAD-S v1.6.0 (65 atoms): 207 s on 8 vCPUs (AMD EPYC).", "r²SCAN+rVV10 single points that steer the search in the DFT code, 3 runs (65 atoms): 12 to 20 s each on one H100.", "search for sites and paths on the learned potential PET-MAD-S v1.6.0, corrected to the DFT points so far, 5 runs (65 atoms): 67 to 241 s each on 8 vCPUs (Intel Xeon).", "r²SCAN+rVV10 points that settle a minimum, and its search for lower states, in the DFT code, 2 runs (65 atoms): 25 to 40 s each on one H100.", "r²SCAN+rVV10 points that settle a saddle, and its search for lower states, in the DFT code, 2 runs (65 atoms): 34 to 36 s each on one H100.", "r²SCAN+rVV10 single point of a clean slab, with the search for lower states, in the DFT code (64 atoms): 156 s on 16 vCPUs (AMD EPYC).", "r²SCAN+rVV10 states of a free atom in the DFT code (1 atoms): 169 s on 8 vCPUs (AMD EPYC).", "r²SCAN+rVV10 single points for the adatom's vibrations in the DFT code, 3 runs (65 atoms): 16 to 21 s each on one H100.", "PBEsol relaxation of a bulk metal in the DFT code (2 atoms): 8 s on 8 vCPUs (AMD EPYC).", "PBEsol relaxation of a clean slab, 2 runs (64 atoms): 14 to 156 s each on 16 vCPUs (AMD EPYC).", "PBEsol single point of a clean slab, with the search for lower states, in the DFT code (64 atoms): 84 s on 16 vCPUs (AMD EPYC).", "PBEsol states of a free atom in the DFT code (1 atoms): 49 s on 8 vCPUs (AMD EPYC).", "PBEsol points that settle a minimum, and its search for lower states, in the DFT code, 2 runs (65 atoms): 25 to 28 s each on one H100.", "PBEsol points that settle a saddle, and its search for lower states, in the DFT code, 2 runs (65 atoms): 24 to 37 s each on one H100.", "RPBE relaxation of a bulk metal in the DFT code (2 atoms): 8 s on 8 vCPUs (AMD EPYC).", "RPBE relaxation of a clean slab, 2 runs (64 atoms): 20 to 102 s each on 16 vCPUs (AMD EPYC, Intel Xeon).", "RPBE single point of a clean slab, with the search for lower states, in the DFT code (64 atoms): 134 s on 16 vCPUs (Intel Xeon).", "RPBE states of a free atom in the DFT code (1 atoms): 86 s on 8 vCPUs (AMD EPYC).", "RPBE points that settle a minimum, and its search for lower states, in the DFT code, 2 runs (65 atoms): 33 to 40 s each on one H100.", "RPBE points that settle a saddle, and its search for lower states, in the DFT code, 2 runs (65 atoms): 22 to 44 s each on one H100."]}